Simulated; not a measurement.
{"formula": "Mn2AlC", "space_group": "P6_3/mmc", "property": "surface energy and work function", "of": {"face": "(1 0 -1 1)", "terminations": ["Mn, with C at 1.02 Å beneath it as cut", "Al, with Mn at 0.41 Å and C at 1.01 Å beneath it as cut"]}, "method": {"name": "r²SCAN on a slab", "program": "dft", "known_error": "In our r²SCAN tests on four faces of Fe and Ni, work functions were 0.25 to 1.0 eV too low, and Fe's mean surface energy matched measurement; other magnets' are untested."}, "notes": ["The slab was started in the crystal's magnetic order, and no other was tried at the face.", "The surface stress is rough: in our test on one face of a metal, it went from 0.8 to 1.9 N/m with the mesh and the thickness.", "The moments are sizes, for each element's outermost atoms, however deep those lie. Each is within a sphere whose radius is about 0.4 of its atom's shortest bond, so a change in that bond at the face changes the value by that alone.", "The cut isn't flat, but goes round some atoms.", "The cut breaks 32.2 Mn–Mn (2.73 to 2.85 Å), 13.4 Mn–Al (2.68 Å), 10.7 Al–Al (2.85 Å) and 10.7 Mn–C (1.98 Å) bonds per nm², for the two new faces together.", "The slab's two sides differ, so its energy and stress are their means, and any pair of numbers is in the order of the terminations.", "The slab is bare and stoichiometric. A learned potential (PET-OMat) chose its cut and starting positions, from which r²SCAN relaxed it, with its middle held. A reconstruction may have been missed, and no other thickness was tried.", "The remaining notes are on the crystal's structure and ground state.", "r²SCAN can give a metal moments that are too large, or that the real one lacks, and can choose the wrong order."], "values": {"mean_surface_energy_J_per_m2": 1.82, "work_function_eV": [4.25, 4.44], "mean_tensile_surface_stress_averaged_over_directions_N_per_m": 1.2, "outer_atoms_move_out_from_slab_middle_A": [{"Mn": -0.06}, {"Al": -0.06}], "moment_within_spheres_of_topmost_atoms_μB": [{"Mn": 3.19}, {"Mn": 2.76}], "their_moment_within_spheres_in_the_crystal_μB": [{"Mn": 2.34}, {"Mn": 2.34}]}, "structure": {"cell": {"a": 2.854, "c": 12.805}, "sites": [["Mn", "4f", "1/3", "2/3", 0.5851], ["Al", "2c", "1/3", "2/3", 0.25], ["C", "2a", 0, 0, 0]], "relaxed_in": "r²SCAN", "starting_structure": "a calculated one, made by putting other elements into a structure from the Materials Project or the Crystallography Open Database and relaxing it with the learned potential PET-OMat", "slab": {"atoms": 40, "thickness_A": 12.1, "surface_cell": {"a": 2.85, "b": 13.12, "gamma": 83.8}}}, "ground_state": {"method": "r²SCAN", "program": "dft", "energy_above_hull_meV_per_atom": 0, "magnetic_order": "antiferromagnetic"}, "run_times": {"this_property": ["The learned potential PET-OMat, first guess at the structure, which DFT may not use (8 atoms): 10 s on 4 vCPUs (AMD EPYC).", "The learned potential PET-OMat, screening and relaxations of candidate slabs, 3 runs (at most 96 atoms): from 24 s (1 face) to 4.2 min (13 faces) on 16 vCPUs, summing to 5.9 min.", "r²SCAN relaxation in a fixed cell, 3 runs (spin-polarised, cell with vacuum): from 12 s (8 atoms, 169 k-points, 5 steps) to 4.0 min (40 atoms, 39 k-points, 5 steps) on 16 vCPUs, summing to 5.0 min.", "r²SCAN single point, 5 runs (spin-polarised): from 10 s (8 atoms, 2,166 k-points) to 2.9 min (40 atoms, 95 k-points, cell with vacuum) on 16 vCPUs (AMD EPYC), summing to 5.7 min.", "r²SCAN single point (8 atoms, 361 k-points, spin-polarised, cell with vacuum): 30 s on 4 vCPUs (Intel Xeon).", "Together these used 4.5 vCPU-hours.", "These runs were for 3 cuts of its faces together."]}}